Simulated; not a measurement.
{"formula": "TiFe4Pd", "space_group": "F-43m", "property": "Bader charges", "method": {"name": "r²SCAN, with Bader's analysis of the density", "program": "our DFT code", "known_error": "In our tests on over 100 crystals, our DFT code's and VASP's mean charges of an element differed by 0.01 e in the median, and by about 0.3 e at most, in perchlorates, where our DFT code's match a calculation with all the electrons."}, "notes": ["A Bader charge is not an oxidation state: in a salt it's usually smaller, and in an alloy it also counts how the atoms share the space.", "Our own script averages the atoms' charges, and gives any maximum of the density on a bond between two like atoms of a non-metal or metalloid to those atoms.", "Electrons between the atoms, as in an electride, count as an atom's unless the density has a maximum there.", "The remaining notes are on the crystal's structure and ground state.", "r²SCAN puts the magnetic metals Cr, Fe and Co too low in energy beside many of their compounds, so one that has been made can seem unstable, most of all where that element is among its competing phases.", "r²SCAN can give a metal moments that are too large, or that the real one lacks, and can choose the wrong order."], "values": {"mean_charges_e": {"Ti": 1.42, "Fe": -0.16, "Pd": -0.79}, "mean_basin_volumes_Å3": {"Ti": 10.4, "Fe": 12.6, "Pd": 18.3}}, "structure": {"cell": {"a": 6.808}, "sites": [["Ti", "4a", 0, 0, 0], ["Fe", "16e", 0.6255, 0.6255, 0.6255], ["Pd", "4c", 0.25, 0.25, 0.25]], "relaxed_in": "r²SCAN", "starting_structure": "a calculated one from the Alexandria database"}, "ground_state": {"method": "r²SCAN", "program": "our DFT code", "energy_above_hull_meV_per_atom": 93, "magnetic_order": "ferrimagnetic"}, "run_times": {"this_property": ["Our DFT code, r²SCAN single point with Bader charges (6 atoms, 10×10×10 k-mesh, spin-polarised): 32 s on 4 vCPUs (AMD EPYC)."]}}